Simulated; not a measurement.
{"formula": "La3Ir2O", "space_group": "C2/c", "property": "orbital make-up of the electronic states", "method": {"name": "r²SCAN, with Löwdin's projections of the states", "program": "our DFT code", "known_error": "In our tests on 61 crystals, our DFT code and VASP agreed within 0.05 eV on a centre and 1 point on a share nine times in ten, but another choice of orbitals often changes a share by 10 to 60% of itself, and typically moves a centre by 0.1 eV, or by 0.3 for an early metal's d and 0.7 for a metal's p."}, "notes": ["Our DFT code projects the states on free atoms' orbitals, made orthogonal by Löwdin's method, and our own script averages over energy, so counts and shares are approximate.", "A shell's centre is the mean energy of the middle 80% of its filled states, over all its element's atoms, and its marks are the means around their 10% and 90% points. Its count includes its share of the bonds, so a formally empty shell has one too.", "What a shell has below the lowest energy that is counted, as in the 2s bands of N, O and F, is left out, so its count can be short.", "Energies are from the Fermi level, and states are counted down to −12 eV. A shell may have gaps between its marks, so its centre is a mean and needn't be a level. Weight in a distant band can pull a mark far out, and the centre too.", "Densities of states are of both spins, and are converged to about 5%, except beside narrow peaks and in dips. Those at the Fermi level are averaged over about 0.1 eV, so beside a steep edge they take in its tail.", "The rest of the states lies in shells that aren't named, such as most elements' outer s, or in no orbital, as between the atoms. Most metals' empty p shells aren't projected on, so their neighbours' counts and shares take in part of that weight.", "The d shell of La is wide enough to take in part of the neighbours' states, so its weight in the filled states and at the Fermi level can be too high.", "The f shell of La is empty in the free atom, so its count is mixed in from other states, and its weight in the filled states and at the Fermi level depends much on the projection.", "These states are calculated without spin–orbit coupling, which would split Ir 5d."], "values": {"filled_shells": {"La 5d": {"electrons_per_atom": 1.9, "centre_eV": -2.91, "lower_mark_eV": -4.8, "upper_mark_eV": -0.8}, "La 4f": {"electrons_per_atom": 0.2, "centre_eV": -2.46, "lower_mark_eV": -4.7, "upper_mark_eV": -0.8}, "Ir 5d": {"electrons_per_atom": 8.1, "centre_eV": -2.47, "lower_mark_eV": -3.7, "upper_mark_eV": -1.3}, "O 2p": {"electrons_per_atom": 4.7, "centre_eV": -4.7, "lower_mark_eV": -5.0, "upper_mark_eV": -3.5}}, "states_at_the_fermi_level_per_eV_per_atom": 0.43, "mean_states_per_eV_per_atom_in_ranges_from_the_fermi_level": {"−1.5 to 0 eV": 0.5, "−0.3 to 0 eV": 0.26, "0 to 0.3 eV": 0.58, "0 to 1.5 eV": 0.75}, "shares_at_the_fermi_level_percent": {"La 5d": 50, "Ir 5d": 19, "La 4f": 6, "O 2p": 1, "the rest": 24}, "states_at_the_fermi_level_per_eV_per_atom_of_its_element": {"La 5d": 0.43, "La 4f": 0.049, "Ir 5d": 0.24, "O 2p": 0.037}}, "structure": {"cell": {"a": 11.905, "b": 6.365, "c": 7.71, "beta": 102.29}, "sites": [["La", "4e", 0, 0.0783, 0.25], ["La", "8f", 0.1552, 0.4085, 0.6495], ["Ir", "8f", 0.18, 0.0986, 0.0313], ["O", "4e", 0, 0.4447, 0.25]], "relaxed_in": "r²SCAN", "starting_structure": "a calculated one from the Alexandria database"}, "ground_state": {"method": "r²SCAN", "program": "our DFT code", "energy_above_hull_meV_per_atom": 104, "magnetic_order": "none"}, "notes_on_the_results": {"notes": ["Within 1.5 eV of the Fermi level the density of states, per eV and atom and averaged over about 0.1 eV, is highest (1.16) at the lower end of that range. Within 1.5 eV of the Fermi level it is lowest (0.17) at −0.65 eV."]}, "run_times": {"this_property": ["Our DFT code, r²SCAN single point with density of states (12 atoms, 245 k-points, 1,296-point k-mesh for the density of states): 73 s on 16 vCPUs (AMD EPYC)."]}}